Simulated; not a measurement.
{"formula": "HfSe3", "space_group": "P2_1/m", "property": "surface energy and band edges", "of": {"face": "(1 0 0)", "termination": "Se, with Se at 0.67 Å and Hf at 0.93 Å beneath it as cut"}, "method": {"name": "r²SCAN+rVV10 on a slab, with HSE06 for the band edges that are marked so", "program": "dft", "known_error": "In our tests on ten faces, ionisation energies were on average 0.4 eV off in HSE06 and 0.8 in r²SCAN, and up to 1.1 and 1.7 too low (MgO), and seven faces' affinities 0.3 and 0.4 eV off on average, and up to 0.9 and 1.2; the surface energy is untested."}, "notes": ["Layers, chains or molecules can stay where the learned potential left them, with forces under the limit, so the outer atoms' moves are unsure.", "The cut breaks 5.7 Hf–Se (2.87 Å) bonds per nm², for the two new faces together.", "The slab is bare and stoichiometric. A learned potential (PET-OMat) chose its cut and starting positions, from which r²SCAN+rVV10 relaxed it, with its middle held. A reconstruction may have been missed.", "The remaining notes are on the crystal's structure and ground state.", "With spin–orbit coupling a gap in r²SCAN+rVV10 is usually too narrow, so it needn't be nearer the real one than the gap without."], "caution": "The crystal's structure or ground state is in some doubt; see the notes after the results.", "structure": {"cell": {"a": 5.404, "b": 3.726, "c": 9.463, "beta": 97.66}, "sites": [["Hf", "2e", 0.2139, 0.25, 0.3435], ["Se", "2e", 0.047, 0.25, 0.8259], ["Se", "2e", 0.6118, 0.25, 0.8307], ["Se", "2e", 0.7372, 0.25, 0.4469]], "relaxed_in": "r²SCAN+rVV10", "starting_structure": "a calculated one from the Materials Project", "slab": {"atoms": 32, "thickness_A": 21.4, "surface_cell": {"a": 3.73, "b": 9.46, "gamma": 90.0}}}, "values": {"surface_energy_J_per_m2": 0.37, "ionisation_energy_eV": 5.23, "electron_affinity_eV": 4.72, "ionisation_energy_hse06_eV": 5.43, "electron_affinity_hse06_eV": 4.48, "gap_at_face_eV": 0.52, "tensile_surface_stress_averaged_over_directions_N_per_m": 0.1, "outer_atoms_move_out_from_slab_middle_A": {"Se": 0.15}}, "ground_state": {"method": "r²SCAN+rVV10", "program": "dft", "energy_above_hull_meV_per_atom": 0, "magnetic_order": "none"}, "notes_on_the_results": {"notes": ["The values leave out spin–orbit coupling, which takes the crystal's gap from 0.52 to 0.41 eV, and can move both band edges.", "The remaining notes are on the crystal's structure and ground state.", "At its size, the gap in r²SCAN+rVV10 is typically 20 to 40% too narrow, by our tests, and can be under half the real one."]}, "run_times": {"this_property": ["The learned potential PET-OMat, first guess at the structure, which DFT may not use (8 atoms): 9 s on 4 vCPUs (Intel Xeon).", "The learned potential PET-OMat, screening and relaxations of candidate slabs, 3 runs (at most 128 atoms): from 32 s (1 face) to 2.7 min (14 faces) on 16 vCPUs (AMD EPYC), summing to 3.8 min.", "r²SCAN+rVV10 relaxation in a fixed cell, 8 runs (cell with vacuum): from 36 s (16 atoms, 30 k-points, 3 steps) to 9.7 min (40 atoms, 18 k-points, 6 steps) on 16 vCPUs, summing to 33 min.", "r²SCAN+rVV10 single point, 8 runs (cell with vacuum): from 19 s (16 atoms, 48 k-points) to 70 s (40 atoms, 24 k-points) on 16 vCPUs (AMD EPYC), summing to 5.8 min.", "r²SCAN+rVV10 single point, 7 runs: from 13 s (8 atoms, 168 k-points) to 2.5 min (24 atoms, 10 k-points, cell with vacuum) on 4 vCPUs, summing to 6.8 min.", "r²SCAN+rVV10 single point with band energies, 4 runs (cell with vacuum): from 66 s (24 atoms, 48 k-points, bands at 33 k-points) to 2.0 min (40 atoms, 24 k-points, bands at 21 k-points) on 16 vCPUs (AMD EPYC), summing to 6.1 min.", "r²SCAN+rVV10 single point with band energies, 2 runs (8 atoms, bands at 1 k-point): 9 s (80 k-points) and 11 s (120 k-points) on 4 vCPUs (AMD EPYC).", "HSE06 single point with band energies (8 atoms, 80 k-points, bands at 4 k-points): 1.9 min on 16 vCPUs (Intel Xeon).", "HSE06 single point, 4 runs (cell with vacuum): from 2.1 min (16 atoms, 15 k-points) to 29 min (24 atoms, 10 k-points) on 16 vCPUs, summing to 62 min.", "Together these used 31 vCPU-hours.", "These runs were for 4 cuts of its faces together."]}}